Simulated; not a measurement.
{"formula": "C7H4AgNO2S2", "space_group": "P2_1/c", "property": "orbital make-up of the electronic states", "method": {"name": "r²SCAN+rVV10, with Löwdin's projections of the states", "program": "our DFT code", "known_error": "In our tests on 61 crystals, our DFT code and VASP agreed within 0.05 eV on a centre and 1 point on a share nine times in ten, but another choice of orbitals often changes a share by 10 to 60% of itself, and typically moves a centre by 0.1 eV, or by 0.3 for an early metal's d and 0.7 for a metal's p."}, "notes": ["Our DFT code projects the states on free atoms' orbitals, made orthogonal by Löwdin's method, and our own script averages over energy, so counts and shares are approximate.", "A shell's centre is the mean energy of the middle 80% of its filled states, over all its element's atoms, and its marks are the means around their 10% and 90% points. Its count includes its share of the bonds, so a formally empty shell has one too.", "Energies are from the valence-band top, and states are counted down to −12 eV. A shell may have gaps between its marks, so its centre is a mean and needn't be a level. Weight in a distant band can pull a mark far out, and the centre too.", "The shares of the highest filled and the lowest empty state are means over any states that are degenerate with them. Those within 0.3 eV can differ, since a flatter band nearby can outweigh that state.", "The rest of the states lies in shells that aren't named, such as most elements' outer s, or in no orbital, as between the atoms. Most metals' empty p shells aren't projected on, so their neighbours' counts and shares take in part of that weight.", "The remaining notes are on the crystal's structure and ground state.", "r²SCAN+rVV10 puts Cu's and Ag's filled d levels too high, so such a compound's gap is typically 0.6 to 1.1 eV too narrow, and can close."], "caution": "Some of these results are doubtful; see the notes after them.", "values": {"filled_shells": {"Ag 4d": {"electrons_per_atom": 9.8, "centre_eV": -2.8, "lower_mark_eV": -4.2, "upper_mark_eV": -1.3}, "C 2p": {"electrons_per_atom": 2.7, "centre_eV": -5.5, "lower_mark_eV": -10.2, "upper_mark_eV": -1.8}, "O 2p": {"electrons_per_atom": 4.7, "centre_eV": -4.3, "lower_mark_eV": -7.6, "upper_mark_eV": -2.3}, "N 2p": {"electrons_per_atom": 3.7, "centre_eV": -4.8, "lower_mark_eV": -9.8, "upper_mark_eV": -1.3}, "H 1s": {"electrons_per_atom": 0.7, "centre_eV": -6.44, "lower_mark_eV": -10.6, "upper_mark_eV": -4.0}, "S 3p": {"electrons_per_atom": 2.9, "centre_eV": -4.01, "lower_mark_eV": -8.8, "upper_mark_eV": -0.6}}, "shares_within_0.3_eV_of_the_valence_band_top_percent": {"S 3p": 40, "Ag 4d": 34, "N 2p": 9, "C 2p": 6, "O 2p": 3, "the rest": 8}, "shares_within_0.3_eV_of_the_conduction_band_bottom_percent": {"C 2p": 62, "N 2p": 12, "S 3p": 12, "O 2p": 5, "Ag 4d": 2, "the rest": 7}, "shares_of_the_highest_filled_state_percent": {"S 3p": 40, "Ag 4d": 31, "N 2p": 11, "C 2p": 6, "O 2p": 4, "the rest": 7}, "shares_of_the_lowest_empty_state_percent": {"C 2p": 66, "N 2p": 11, "S 3p": 10, "O 2p": 5, "Ag 4d": 1, "the rest": 8}}, "structure": {"cell": {"a": 12.676, "b": 7.908, "c": 8.137, "beta": 99.71}, "sites": [["Ag", "4e", 0.0384, 0.1496, 0.0891], ["C", "4e", 0.1575, 0.672, 0.7528], ["C", "4e", 0.2458, 0.7475, 0.8712], ["C", "4e", 0.2715, 0.5831, 0.3986], ["C", "4e", 0.3108, 0.6232, 0.9567], ["C", "4e", 0.3631, 0.5434, 0.512], ["C", "4e", 0.4026, 0.6597, 0.0679], ["C", "4e", 0.4279, 0.6699, 0.5949], ["O", "4e", 0.2078, 0.1589, 0.5137], ["O", "4e", 0.3333, 0.1717, 0.3152], ["N", "4e", 0.1603, 0.5052, 0.7443], ["H", "4e", 0.2227, 0.4847, 0.3311], ["H", "4e", 0.3836, 0.088, 0.0357], ["H", "4e", 0.4539, 0.5617, 0.1308], ["H", "4e", 0.5003, 0.6374, 0.6799], ["S", "4e", 0.0609, 0.7024, 0.1452], ["S", "4e", 0.2575, 0.0748, 0.3893]], "relaxed_in": "r²SCAN+rVV10", "starting_structure": "a measured one from the Crystallography Open Database"}, "ground_state": {"method": "r²SCAN+rVV10", "program": "our DFT code", "energy_above_hull_meV_per_atom": 299, "magnetic_order": "none"}, "notes_on_the_results": {"notes": ["What a shell has below the lowest energy that is counted, as in the 2s bands of N, O and F, is left out, so its count can be short. That limit may run through a band here, so the marks and centres of C 2p and H 1s may depend on it.", "The remaining notes are on the crystal's structure and ground state.", "Its volume ends 5% smaller than in the measured structure from which it began. The calculation leaves out thermal and zero-point expansion."]}, "run_times": {"this_property": ["Our DFT code, r²SCAN+rVV10 single point with density of states (68 atoms, 36 k-points, 245-point k-mesh for the density of states): 2.5 min on 16 vCPUs (AMD EPYC)."]}}